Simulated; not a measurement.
{"formula": "InIBr4", "space_group": "C2/c", "property": "electric field gradients and quadrupole couplings", "method": {"name": "r²SCAN+rVV10", "program": "dft", "known_error": "In our tests on 74 crystals, 83 quadrupole couplings of various elements lay typically 10% from the measured ones, and within 25% four times in five, though small ones can be far off."}, "notes": ["The gradients are for atoms at rest. Vzz is the tensor's principal value of largest size. A coupling is the size of eQVzz/h, for the isotope's tabulated quadrupole moment Q (Stone, IAEA, INDC(NDS)-0833, 2021). A site's number counts its element's sites in the structure's order.", "Spin–orbit coupling is left out, which can move the gradients at and beside In and I. In our tests it moved some heavy elements' by next to nothing, and Bi's in Bi₂Se₃ by over half.", "The remaining notes are on the crystal's structure and ground state.", "The gap of a halide in r²SCAN+rVV10 is typically 25 to 35% too narrow, by our tests.", "With spin–orbit coupling a gap in r²SCAN+rVV10 is usually too narrow, so it needn't be nearer the real one than the gap without."], "caution": "Some of these results are doubtful; see the notes after them.", "values": {"sites": {"In": {"Vzz_1e21_V_per_m2": -0.93, "asymmetry": 0.23, "isotope": "115In", "quadrupole_coupling_size_MHz": 17.4, "highest_NQR_line_MHz": 2.89}, "I": {"Vzz_1e21_V_per_m2": 175, "asymmetry": 0.01, "isotope": "127I", "quadrupole_coupling_size_MHz": 2908, "highest_NQR_line_MHz": 872}, "Br1": {"Vzz_1e21_V_per_m2": -38.0, "asymmetry": 0.93, "Vzz_axis": "at 90° to its shortest bond (to In)", "isotope": "79Br", "quadrupole_coupling_size_MHz": 284, "highest_NQR_line_MHz": 161}, "Br2": {"Vzz_1e21_V_per_m2": -29.0, "asymmetry": 0.27, "Vzz_axis": "at 90° to its shortest bond (to In)", "isotope": "79Br", "quadrupole_coupling_size_MHz": 216, "highest_NQR_line_MHz": 110}}}, "structure": {"cell": {"a": 8.067, "b": 17.681, "c": 6.705, "beta": 97.66}, "sites": [["In", "4e", 0, 0.0524, 0.25], ["I", "4e", 0, 0.6559, 0.25], ["Br", "8f", 0.1718, 0.165, 0.1002], ["Br", "8f", 0.199, 0.0507, 0.6044]], "relaxed_in": "r²SCAN+rVV10", "starting_structure": "a calculated one from the Alexandria database"}, "ground_state": {"method": "r²SCAN+rVV10", "program": "dft", "energy_above_hull_meV_per_atom": 56, "magnetic_order": "none"}, "notes_on_the_results": {"notes": ["By Löwdin's projections, Br1's p orbital along the axis of Vzz holds 1.96 electrons, and the two across it 1.63 each on average; Br2's p orbital along the axis of Vzz holds 1.94 electrons, and the two across it 1.68 each on average. These counts move charge from anions to cations, so they compare only between sites with like neighbours, and to about 0.03 electron. In our tests such counts followed large changes of a gradient, but not always those of about 10%.", "Where the asymmetry is near 1, Vzz's sign and axis say little."]}, "run_times": {"this_property": ["r²SCAN+rVV10 single point with electric field gradients (12 atoms, 90 k-points): 14 s on 16 vCPUs (Intel Xeon).", "r²SCAN+rVV10 single point (12 atoms, 90 k-points): 21 s on 16 vCPUs (Intel Xeon).", "Together these used 9.3 vCPU-minutes."]}}